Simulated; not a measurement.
{"step": "HCOOH* + F* → HCOO* + HF*", "face": "Ir(111)", "about": "Part of a network of reactions for the thermal atomic layer deposition of Ir on itself. The slab was cut from the crystal at rev-vdW-DF2's lattice (a = 3.859 Å), and is 11.1 Å thick, with its lowest 67% of atoms held. In rev-vdW-DF2's tests of this slab with Cl, CO and an adatom, a finer k-mesh than the energies' moved an energy of adsorption by up to 0.02 eV (1.0%), a wider cell (where the site was the same) by 0.05 eV (2.3%), and more held layers by 0.06 eV (2.9%), where the percentages are of those energies' mean size.", "method": "Plane-wave PAW DFT in our DFT code. rev-vdW-DF2 made the structures and vibrations, from starts that learned potentials proposed, and r²SCAN+rVV10, optB88-vdW and RPBE are single points on those structures. optB88-vdW is close kin to rev-vdW-DF2, so their agreement shows little, and RPBE has no dispersion, so it binds large fragments too weakly. A star marks what is adsorbed. Each fragment is alone in its cell on a clean face, where a film that grows is crowded and rough. Energies are electronic, with no zero-point energy unless they say so. The slab is Ir96, with its lowest 64 atoms held, in a cell of 1.03 nm² by 27.5 Å, with a dipole correction. Its k-mesh is 2×2 shifted for structures and 3×3 shifted for energies, which are extrapolated from a Gaussian smearing of 0.2 eV. Each energy had a search for lower electronic states. rev-vdW-DF2's also tested for a magnet, and the other methods have spin only where it found one. Wavenumbers are with the slab held still, so by the reduced mass the stretch of a bond to one of its atoms is too low, by up to about half where that atom is much the lighter. Reactants and products are each at their lowest found, and apart, from runs that aren't among those timed here. Atoms count as bonded within 1.22 times the sum of their covalent radii plus 0.1 Å, and hollows of different stacking aren't told apart.", "search": "The learned potential PET-MAD began 18 scans and 40 guesses with the bonds half made, and refined the lowest, which it also tried at 24 other places. Another learned potential climbed from 32 copies of the lowest tops. DFT tried 2 of the lowest paths, and a lower one may exist. Moves between sites and conformers are taken to be faster than the step. One calculator jumped between all these structures, which is the likely cause of any warning on its trajectory's energy.", "known_errors": ["Against 15 barriers of small molecules on Ru, Rh, Ir and NiAl, derived from measurements (three are those of functionals that match molecular beams, one of them RPBE), the mean absolute error was 0.41 eV (46% of the mean size) in rev-vdW-DF2, 0.50 (55%) in r²SCAN+rVV10, 0.35 (39%) in optB88-vdW and 0.16 (18%) in RPBE. On average rev-vdW-DF2 put the 7 from the gas 0.56 eV (77%) too low, the 5 splittings on the surface 0.29 eV (31%) too low and the 3 recombinations 0.28 eV (22%) too high. In rev-vdW-DF2, 29 differences between them of over 0.2 eV (0.87 on average) were 58% off, and 86% had the right sign. So rev-vdW-DF2 missed our pass mark (0.2 eV and 25%, with differences under 50% off and 85% right in sign). RPBE met it. Trends between faces are barely tested. No measured case had a halogen, a precursor or a large ligand, or was on Mo or a silicide.", "A random 162 steps were searched again on PET-MAD alone, about three times as hard and from another seed. In rev-vdW-DF2 its top was over 0.1 eV lower (about 14% of a typical barrier) in 24, and that much higher in 11. Only 10 of the lower ones were converged saddles that lead to the products, and those were at most 0.5 eV lower.", "As a test of the program alone, VASP made r²SCAN+rVV10 single points on the same structures for 1099 steps of smaller fragments without spin. Its barriers differed from our DFT code's by a mean 0.004 eV (0.6% of their mean size), and by at most 0.03."], "outcome": "The top is a saddle that was converged on DFT's forces, with a negative curvature along its mode. DFT relaxations from its two sides gave the structures before and after it. Those could stop at 0.05 eV/Å, so either may be a shelf and no true minimum.", "top_above_the_reactants_eV": {"rev-vdW-DF2": -0.19, "r²SCAN+rVV10": -0.26, "optB88-vdW": -0.2, "RPBE": -0.06, "range": "0.20 eV, 113% of their mean size (0.07 eV without RPBE)"}, "reaction_energy_eV": {"rev-vdW-DF2": -0.54, "r²SCAN+rVV10": -0.54, "optB88-vdW": -0.52, "RPBE": -0.58, "range": "0.06 eV, 11% of their mean size (0.02 eV without RPBE)", "signs": "agree"}, "rates": {"about": "By transition-state theory, at kT/h over the highest in free energy of the top and the two sides, with no tunnelling, diffusion or count of equivalent paths. Where two fragments meet, a constant is per site, and is to be multiplied by both coverages. The adsorbate's atoms vibrate harmonically on a rigid slab, with imaginary modes and those under 50 cm⁻¹ raised to that, which understates the entropy of what is loosely bound.", "°C": [200, 300, 400], "forward": {"rev-vdW-DF2_zero_point_change_to_the_top_eV": -0.05, "rev-vdW-DF2_prefactor_over_the_top_at_300_°C_per_s": "7.3e+11", "log10_rate_constant_per_s": {"rev-vdW-DF2": [13.0, 13.1, 13.1], "r²SCAN+rVV10": [13.0, 13.1, 13.1], "optB88-vdW": [13.0, 13.1, 13.1], "RPBE": [13.0, 12.9, 12.7], "range": [0.0, 0.2, 0.4], "range_without_RPBE": [0.0, 0.0, 0.0]}}, "backward": {"rev-vdW-DF2_zero_point_change_to_the_top_eV": -0.01, "rev-vdW-DF2_prefactor_over_the_top_at_300_°C_per_s": "1.2e+11", "log10_rate_constant_per_s": {"rev-vdW-DF2": [6.1, 7.2, 7.9], "r²SCAN+rVV10": [6.0, 7.1, 7.9], "optB88-vdW": [6.2, 7.3, 8.0], "RPBE": [5.6, 6.6, 7.2], "range": [0.6, 0.7, 0.8], "range_without_RPBE": [0.2, 0.2, 0.1]}}}, "in_rev-vdW-DF2": {"apart": {"HCOOH*": "O to 1 Ir", "F*": "F to 1 Ir", "HF*": "no bond to the slab", "HCOO*": "O to 1 Ir (×2)"}, "along_the_path": {"before": {"eV_against_the_top_on_the_structures_mesh": -0.12, "parting_O4–H5_Å": 1.07, "forming_H5–F6_Å": 1.35, "bonded": "O to 1 Ir; F to 1 Ir"}, "top": {"eV_against_the_top_on_the_structures_mesh": 0.0, "parting_O4–H5_Å": 1.32, "forming_H5–F6_Å": 1.06, "bonded": "O to 1 Ir; F to 1 Ir"}, "after": {"eV_against_the_top_on_the_structures_mesh": -0.52, "parting_O4–H5_Å": 1.64, "forming_H5–F6_Å": 0.97, "bonded": "O to 1 Ir (×2)"}}, "at_the_top": {"bonds_to_the_slab_Å": {"O1–Ir(s)": [2.12], "F6–Ir(s)": [2.22]}, "own_bonds_Å": {"O1–C2": 1.27, "C2–H3": 1.11, "C2–O4": 1.27, "H5–F6": 1.06}, "bader_charge_e": -0.57, "bader_charges_e": {"O1": -1.08, "C2": 1.57, "H3": 0.09, "O4": -1.16, "H5": 0.68, "F6": -0.69}, "work_function_eV": {"clean": 5.75, "with_it": 5.4}, "d_band_centre_of_the_bonded_atoms_when_clean_eV": -2.13, "largest_move_of_a_slab_atom_Å": 0.08, "wavenumbers_cm-1": "124i 85 94 115 150 193 258 322 472 720 973 1080 1165 1284 1327 1369 1801 2943", "structure_Å": "O1 0.00 0.00 2.17; C2 0.51 -0.87 2.94; H3 -0.03 -1.02 3.89; O4 1.56 -1.56 2.73; H5 2.54 -0.73 2.44; F6 3.25 0.04 2.23; Ir(s) 0.33 0.15 0.08; Ir(s) 3.11 0.16 0.02"}}, "notes": ["In rev-vdW-DF2, r²SCAN+rVV10, optB88-vdW, RPBE the top lies below the reactants or the products, so the barrier is only the rise to the higher of those."], "notes_on_the_results": {"doubts": ["The minimum just before the top, with the reactants side by side, lies 0.33 eV below them apart, so the barrier from there is that much higher."]}, "run_times": ["a search for a fragment's poses with the learned potential PET-MAD (101 atoms): 772 s on 16 vCPUs (AMD EPYC).", "a search for a step's saddles with the learned potential PET-MAD (102 atoms): 1,339 s on 16 vCPUs (AMD EPYC).", "rev-vdW-DF2 search for a saddle and its ends in our DFT code, with the learned potential PET-MAD choosing the steps (102 atoms): 948 s on 16 vCPUs (AMD EPYC).", "rev-vdW-DF2 relaxation of a slab in our DFT code (96 atoms): 58 s on 16 vCPUs (AMD EPYC).", "rev-vdW-DF2 single point on a slab in our DFT code, with a search for lower electronic states, 3 runs (96 to 102 atoms): 30 to 695 s each on 16 vCPUs (AMD EPYC).", "r²SCAN+rVV10 single point on a slab in our DFT code, with a search for lower electronic states, 2 runs (96 to 102 atoms): 206 to 374 s each on 16 vCPUs (AMD EPYC).", "optB88-vdW single point on a slab in our DFT code, with a search for lower electronic states, 2 runs (96 to 102 atoms): 52 to 107 s each on 16 vCPUs (AMD EPYC).", "RPBE single point on a slab in our DFT code, with a search for lower electronic states, 2 runs (96 to 102 atoms): 39 to 96 s each on 16 vCPUs (AMD EPYC).", "searches for saddles and their ends with a learned potential, and not DFT (102 atoms): 32 s on one shared H100.", "rev-vdW-DF2 force constants of an adsorbate by finite differences in our DFT code (102 atoms): 1,183 s on 16 vCPUs (AMD EPYC)."]}